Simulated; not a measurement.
{"formula": "N2S3Cl2", "space_group": "P2_1", "property": "refractive index and optical absorption", "method": {"name": "r²SCAN+rVV10 by independent particles, moved to HSE06's gap, without excitons, local fields, phonons or spin–orbit coupling", "program": "dft", "known_error": "In our tests on three crystals of molecules or rare-gas atoms the refractive index was 6 to 9% too high, partly because their relaxed cells are denser than the measured ones."}, "notes": ["Local fields, which are strong in a molecule or a molecular ion, would lower the index most along its bonds, and can halve the birefringence.", "The onsets rest on HSE06's gap, which is too narrow in such crystals, and leave out excitons, which lower a real edge and so take back much of that error, or reverse it. In our two tests, that gap lay 0.3 and 0.4 eV above the measured edge of absorption.", "Coordinates of k are in the reciprocal axes of the conventional cell."], "caution": "The crystal's structure or ground state is in some doubt; see the notes after the results.", "values": {"refractive_index_at_long_wavelengths": 2.32, "electronic_permittivity": 5.36, "refractive_index_at_589_nm": 2.61, "refractive_index_at_589_nm_by_polarisation": {"at 39° from a": 2.44, "along b": 2.51, "at 25° from c": 2.86}, "birefringence_at_long_wavelengths": 0.306, "birefringence_at_589_nm": 0.425, "abbe_number": null, "onset_of_direct_absorption_at_1_per_μm_eV": 2.62, "onset_above_band_gap_eV": 0.31, "onset_of_direct_absorption_at_10_per_μm_eV": 2.67, "direct_absorption_at_589_nm_per_μm": 0, "efficiency_of_an_ideal_solar_cell_0.5_μm_thick_by_direct_absorption_percent": 8.9}, "structure": {"cell": {"a": 5.421, "b": 8.609, "c": 6.47, "beta": 103.62}, "sites": [["N", "2a", 0.2399, 0, 0.4788], ["N", "2a", 0.256, 0.2921, 0.4563], ["S", "2a", 0.1155, 0.2619, 0.2108], ["S", "2a", 0.1492, 0.0129, 0.2306], ["S", "2a", 0.3187, 0.1571, 0.6187], ["Cl", "2a", 0.1048, 0.6345, 0.2137], ["Cl", "2a", 0.492, 0.9763, 0.0951]], "relaxed_in": "r²SCAN+rVV10", "starting_structure": "a calculated one from the Materials Project"}, "ground_state": {"method": "r²SCAN+rVV10", "program": "dft", "energy_above_hull_meV_per_atom": 297, "magnetic_order": "none"}, "notes_on_the_results": {"notes": ["Every transition is moved up by 0.64 eV, which makes the least direct gap 2.62 eV, as in HSE06. The band gap in HSE06 is 2.31 eV, and without phonons nothing is absorbed between the two.", "The transition across r²SCAN+rVV10's least direct gap, at a point near k = (0.4, 0.02, −0.21), is weak: its Kane energy 2|p|²/m is 0.48 eV, as a mean over polarisations. No transition at that point up to 3.0 eV higher has a mean Kane energy of 1 eV. But absorption is strong just above that gap, so the transition across the least direct gap doesn't describe the edge.", "The polarisations' onsets lie close together: their spread, from where one reaches 1 per μm to where all do, is 0.04 eV.", "Up to 10 eV, the mean ε₂, smoothed by 0.1 eV, has peaks of 6.6 at 3.0 eV, 4.4 at 4.4 eV and 5.6 at 6.9 eV.", "The mean index rises by 0.5310 from 656 to 486 nm, for an Abbe number of 3.0, which doesn't count, since the crystal absorbs at or near those wavelengths.", "Sunlight (AM1.5G) offers 8.8 mA/cm² above the band gap of 2.31 eV, of which a film 500 nm thick on a mirror, with no reflection at its front, absorbs 4.9 by direct transitions. With only the radiative loss of a perfect absorber with that gap, a film's efficiency would be 8.9%. With so indirect a gap a real film also absorbs with a phonon's help, as silicon does, and could be far more efficient.", "The remaining notes are on the crystal's structure and ground state.", "In our tests on crystals of molecules, so narrow a gap in r²SCAN+rVV10 was typically 25 to 40% narrower than HSE06's, which may itself be too narrow."]}, "run_times": {"this_property": ["HSE06 single point with band energies (14 atoms, 45 k-points, bands at 9 k-points): 25 s on 16 vCPUs (AMD EPYC).", "r²SCAN+rVV10 single point with independent-particle optics (14 atoms, 60 k-points, 98 bands, k·p interpolation between the k-points): 80 s on 4 vCPUs (Intel Xeon).", "r²SCAN+rVV10 single point with independent-particle optics (14 atoms, 60 k-points, 1 k-point for the optics, 24 empty bands): 61 s on 4 vCPUs (Intel Xeon).", "Together these used 16 vCPU-minutes."]}}